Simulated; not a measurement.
{"formula": "BiZn2VO6", "space_group": "P-1", "property": "vacancy", "of": {"defect": "V vacancy", "charge": 0}, "method": {"name": "r²SCAN supercell, relaxed in a fixed cell", "program": "dft", "known_error": "In 25 pure metals the vacancy's energy was 0.3 eV from the measured one on average and up to 1.1 eV off, and five vacancies other than O's in compounds with a gap were 0.2 to 1.1 eV too low; no alloy or metallic compound was checked, and of magnetic compounds only two oxides, whose O vacancies were 0.3 and 0.9 eV too high."}, "notes": ["It is in a supercell of 80 atoms that repeats every 10.5 Å.", "In the compound the chemical potential of V is at most its element's, and wherever it is lower, the vacancy costs less by as much.", "Only the neutral defect was calculated, though in a crystal with a gap a charged one may cost less.", "The values leave out spin–orbit coupling."], "structure": {"cell": {"a": 5.725, "b": 6.863, "c": 6.897, "alpha": 80.32, "beta": 79.11, "gamma": 80.56}, "sites": [["Bi", "2i", 0.2157, 0.2963, 0.2147], ["Zn", "2i", 0.2762, 0.9082, 0.5885], ["Zn", "2i", 0.2792, 0.3876, 0.6719], ["V", "2i", 0.2284, 0.8052, 0.1148], ["O", "2i", 0.009, 0.3131, 0.8941], ["O", "2i", 0.135, 0.6605, 0.6209], ["O", "2i", 0.1393, 0.9848, 0.279], ["O", "2i", 0.3373, 0.9058, 0.8823], ["O", "2i", 0.3581, 0.1904, 0.494], ["O", "2i", 0.4448, 0.6222, 0.1944]], "relaxed_in": "r²SCAN", "starting_structure": "a calculated one from the Materials Project"}, "values": {"formation_energy_with_its_atom_put_in_its_element_eV": 12.43, "the_same_with_no_atom_moved_eV": 16.53, "element_as": "bcc V (space group Im-3m)", "change_of_net_moment_muB": 1.0}, "ground_state": {"method": "r²SCAN", "program": "dft", "energy_above_hull_meV_per_atom": 3, "magnetic_order": "none"}, "notes_on_the_results": {"notes": ["Relaxing moves the nearest atoms: 4 O by between 1.15 Å inwards and 0.33 Å outwards. That counts only the distance from the site, and the whole move is up to 1.72 Å. The distances that shorten by 0.4 Å or more, to under 3.6 Å, are 1 O–O from 2.76 to 1.30 Å, 1 O–Zn from 2.42 to 2.00 Å, 1 O–O from 2.73 to 1.41 Å, 1 Bi–O from 4.67 to 3.26 Å, 1 O–Zn from 4.64 to 3.22 Å, 1 O–O from 2.74 to 2.28 Å and 2 more, which may include new bonds.", "The crystal's gap in r²SCAN is 3.02 eV, and the vacancy leaves 4.0 electrons in it, about 0.5 eV above the valence band, and 1.0 empty states in it, about 1.7 eV above the valence band. Further filled levels lie up to about 0.2 eV above the valence band.", "A learned potential (PET-OMat) gave DFT its first guess. It also pushed the atoms around this vacancy to look for other minima, and the lowest that it reached in that way led DFT to the form that counts. Such a search can miss a still lower one. Ten further starting structures for DFT had a new bond or two between the vacancy's anions, or one anion moved into the empty site. Those gave no clearly lower form. Also relaxed: the same site from a starting structure with an anion in the empty site, 0.05 eV higher (its largest move is O's 1.71 Å, its shortest new contact is O–O at 1.31 Å and its highest filled level lies about 0.5 eV above the valence band); the same site from its first guess, 0.12 eV higher (its largest move is O's 1.70 Å, its shortest new contact is O–O at 1.29 Å and its highest filled level lies about 0.4 eV above the valence band); the same site from a starting structure with an anion in the empty site, 0.17 eV higher (its largest move is O's 1.73 Å, its shortest new contact is O–O at 1.35 Å and its highest filled level lies about 0.6 eV above the valence band); the same site from a starting structure with an anion in the empty site, 0.34 eV higher; the same site from a starting structure with bonded anions, 0.41 eV higher; the same site from a starting structure with bonded anions, 0.74 eV higher; the same site from a starting structure with bonded anions, 0.93 eV higher; the same site from a starting structure with bonded anions, 1.04 eV higher; the same site from the undistorted crystal, 3.17 eV higher.", "The remaining notes are on the crystal's structure and ground state.", "Without spin–orbit coupling, a wide gap in r²SCAN of an oxide of Bi is typically within about 10% of the measured edge of absorption."]}, "run_times": {"this_property": ["The learned potential PET-OMat, relaxations of a supercell with a vacancy (79 atoms, 1 defect position): 2.1 min on 16 vCPUs (AMD EPYC).", "r²SCAN relaxation in a fixed cell, 27 runs (8 k-points): from 22 s (80 atoms, 6 steps) to 6.6 min (79 atoms, spin-polarised, 11 steps) on 16 vCPUs, summing to 71 min.", "r²SCAN single point, 31 runs: from 11 s (20 atoms, 72 k-points) to 3.8 min (79 atoms, 18 k-points, spin-polarised) on 16 vCPUs, summing to 37 min.", "r²SCAN single point (20 atoms, 32 k-points): 16 s on 4 vCPUs (Intel Xeon).", "Together these used 29 vCPU-hours.", "Its runs, timed or not, include those on the perfect crystal, but not any shared ones behind its element's energy."]}}